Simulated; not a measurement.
{"material": "bilayer CaB₂Se₆", "family": "van der Waals bilayers", "design": {"layer": "CaB2Se6"}, "joint": "bilayer CaB₂Se₆", "method": "Two layers in vacuum, at 0 K, with their atoms and lattice relaxed in r²SCAN+rVV10 (PAW, 500 eV, and 700 eV for the lattice). They are also pressed up to 1.2 Å closer and relaxed again, and the lower minimum is kept. Stiffnesses are those between the layers' centres of mass, with each plane of atoms free to move as a whole, and that for shear is the mean of two directions. The parted layers keep the joint's lattice. Where a crystal has two unlike gaps that alternate, only one is calculated. Band gaps are found on a k-mesh, where any spin–orbit shift is r²SCAN's, and any shift to HSE06 is interpolated from a mesh that may be coarser. Energies and forces have no spin–orbit coupling or dipole correction. No other stacking, magnetic order or charge-density wave is sought.", "check_against_measurements": {"summary": "Against the shear modes of few-layer graphene, hBN and 18 stacks of chalcogenides, measured by Raman scattering or pump and probe, the mean shear stiffness was 38% off in a change between two of them, and it met the check's bar only without Bi₂Te₃ (Zhao et al., 2014), which had been set aside beforehand. It was too low in every case, and by 26 to 62% in the tellurides, among them MnBi₂Te₄ (Bartram et al., 2022), the only magnet or ternary, and one crystal's softer direction was threefold off (Froehlicher et al., 2017). Against breathing modes the normal stiffness was too low in 17 of 20 crystals, and most of its error is from Bi₂Te₃ and MnBi₂Te₄, whose measurements others contradict. The gap was 0.15 Å wider on average than 26 bulk crystals' (Crystallography Open Database), or 0.08 Å without the four whose outermost atoms are pnictogens. The work of separation missed its bar, and at 0.19 J/m² off in a change did no better than predicting none.", "properties": {"shear stiffness": {"bar": "met", "least_change_taken_as_resolved": "40%"}, "normal stiffness": {"bar": "missed, with an error in a change of 76% on all 20 crystals, against a bar of 28%, and 104% for predicting no change", "least_change_taken_as_resolved": "80%"}, "gap between the layers": {"bar": "missed, with an error in a change of 0.33 Å, against a bar of 0.15, and 0.64 for predicting no change", "least_change_taken_as_resolved": "0.35 Å"}}, "failed": {"work of separation": "an error in a change of 0.19 J/m², against a bar of 0.10 and 0.19 for predicting no change"}}, "start": "The layers began as they lie in a library's structure of the crystal, which a learned potential had relaxed. The library doesn't list that structure as measured. Their gap began at 2.46 Å. Once relaxed, they were pressed 0.2 Å closer and relaxed again, which led to the same energy, within 0.002 J/m².", "spins": "The calculation has no spin polarisation.", "k_mesh": [9, 9], "values": {"normal_stiffness_GPa_per_nm": 106.0, "breathing_mode_per_cm": 52.4, "breathing_mode_share_of_rigid_motion": 0.99, "shear_stiffness_GPa_per_nm": 14.7, "shear_modes_per_cm": [13.8, 23.9], "gap_between_outermost_nuclei_angstrom": 2.061, "nearest_atoms": "Ca–Se", "nearest_distance_angstrom": 3.22, "work_of_separation_J_per_m2": 0.343, "rigid_pull_angstrom_and_J_per_m2": [[-0.3615, 0.1191], [-0.1815, 0.0236], [-0.0015, 0.0], [0.1785, 0.0144], [0.3585, 0.0469], [0.5385, 0.0864], [0.7185, 0.1267], [0.8985, 0.1647], [1.0785, 0.1992]], "one_layer_as_it_lies_in_the_joint": {"method": "HSE06 plus r²SCAN's spin–orbit shift", "band_gap_eV": 2.88}, "bilayer": {"method": "HSE06 plus r²SCAN's spin–orbit shift", "band_gap_eV": 2.82}}, "structure_before_relaxing": {"lattice_angstrom": [[6.6283, 0.0, 0.0], [-3.3142, 6.0537, 0.0], [0.0, 0.0, 22.68]], "symbols": ["Ca", "Se", "Se", "Se", "Se", "Se", "Se", "B", "B", "Ca", "Se", "Se", "Se", "Se", "Se", "Se", "B", "B"], "positions_angstrom": [[0.0, 0.0, 8.634], [4.731, 2.33, 7.68], [1.417, 3.724, 7.68], [1.897, 2.33, 9.588], [-1.417, 3.724, 9.588], [4.052, 0.0, 10.11], [2.577, 0.0, 7.158], [3.314, 1.274, 8.634], [0.0, 4.78, 8.634], [3.314, 0.0, 14.046], [1.897, 3.724, 13.092], [0.737, 0.0, 12.57], [5.891, 0.0, 15.522], [-1.897, 3.724, 15.0], [1.417, 2.33, 15.0], [5.211, 2.33, 13.092], [3.314, 4.78, 14.046], [0.0, 1.274, 14.046]], "layer": [0, 0, 0, 0, 0, 0, 0, 0, 0, 1, 1, 1, 1, 1, 1, 1, 1, 1]}, "structure": {"lattice_angstrom": [[6.6152, 0.0, 0.0], [-3.3076, 6.2351, 0.0], [0.0, 0.0, 22.68]], "symbols": ["Ca", "Se", "Se", "Se", "Se", "Se", "Se", "B", "B", "Ca", "Se", "Se", "Se", "Se", "Se", "Se", "B", "B"], "positions_angstrom": [[0.052, 0.0, 9.195], [4.823, 2.243, 7.868], [1.516, 3.992, 7.868], [1.918, 2.498, 9.682], [-1.389, 3.737, 9.682], [3.876, 0.0, 10.31], [2.508, 0.0, 7.38], [3.271, 1.315, 8.773], [-0.037, 4.92, 8.773], [3.36, 0.0, 13.487], [1.918, 3.737, 13.0], [0.569, 0.0, 12.371], [5.815, 0.0, 15.301], [-1.792, 3.992, 14.814], [1.516, 2.243, 14.814], [5.226, 2.498, 13.0], [3.271, 4.92, 13.909], [-0.037, 1.315, 13.909]], "layer": [0, 0, 0, 0, 0, 0, 0, 0, 0, 1, 1, 1, 1, 1, 1, 1, 1, 1]}, "run_times": ["r²SCAN+rVV10 relaxation of the lattice in the DFT code, 2 runs (18 atoms): 413 to 1,282 s each on 16 vCPUs (AMD EPYC, Intel Xeon).", "r²SCAN+rVV10 relaxation, 3 runs (9 to 18 atoms): 38 to 125 s each on 16 vCPUs (AMD EPYC, Intel Xeon).", "r²SCAN+rVV10 single points, 9 runs (18 atoms): 132 to 695 s each on 16 vCPUs (AMD EPYC, Intel Xeon).", "r²SCAN+rVV10 band edges, 4 runs (9 to 18 atoms): 13 to 43 s each on 16 vCPUs (Intel Xeon).", "r²SCAN spin–orbit band edges (9 atoms): 112 s on 16 vCPUs (Intel Xeon).", "HSE06 band edges, 2 runs (9 to 18 atoms): 90 to 202 s each on 16 vCPUs (Intel Xeon).", "r²SCAN spin–orbit band edges (18 atoms): 170 s on 60 vCPUs (Intel Xeon)."]}